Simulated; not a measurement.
{"material": "amorphous Ti₅₆Si₂₁Zr₁₇Ge₆ oxide", "family": "optical oxide films and glasses", "design": {"base": "Ti", "second": "Ge", "second_percent": 6, "third": "Si", "third_percent": 21, "fourth": "Zr", "fourth_percent": 17}, "nominal_atomic_percent": {"Ge": 2.0, "O": 66.67, "Si": 7.0, "Ti": 18.67, "Zr": 5.67}, "method": "One cell of this glass, which learned potentials quenched from the melt and DFT then relaxed. One cell's values scatter about the glass's. Springs kept the hot anions from pairing. So fast a quench leaves more disorder than a real glass has, and the composition may really crystallise or unmix. VASP then calculated the cells in r²SCAN+rVV10 at one k-point, without spin. A cell counts as relaxed if no force is over 0.15 eV/Å. A learned potential proposes how the ions follow a strain or a field, and directions in which it slides are pinned. That can leave one cell's modulus a fifth too high. The moduli are Voigt's averages, an upper bound. Neighbours are counted within 1.32 times the cation's usual distance to its three nearest anions, and their means are over the cations. The mean bond length averages each kind of bond's median. The formation energy is from the elements' crystals and molecules, whose runs had their own cutoff and k-meshes, with no correction. The electrons' responses are plain r²SCAN's. The spectrum is of independent electrons on a finer mesh, with the empty bands raised by HSE06's shift. Tauc's line is fitted where α is 30,000 to 200,000 per cm, and no gap is given where it ends well below the cells' lowest transitions. The index is at 633 nm, from ε∞ in a finite field, with that spectrum's dispersion.", "check_against_measurements": {"summary": "Against measurements on dense films and bulk glasses of oxides and oxynitrides, this method's mean error, and its root-mean-square error in a change, were: density 1% low and 5% (45 cases); Young's modulus 18% low and 21% (29 cases); index 1% high and 3% (34 cases); dielectric constant κ 3% low and 37% (76 cases); Tauc gap 13% low and 23% (31 cases, and 1 with no value). Over amorphous materials of all sorts, they were 1% high and 2% for 50 bond lengths, and 1% high and 13% for 53 coordination numbers. No formation energy or thermal conductivity was compared.", "properties": {"density": {"bar": "met", "least_change_taken_as_resolved": "12%"}, "Young's modulus": {"bar": "missed, with an error in a change of 21% (23% among films), against a bar of 11% and 64% for predicting no change", "least_change_taken_as_resolved": "26%"}, "refractive index": {"bar": "missed, with an error in a change of 4.1% among films, against a bar of 3.5% and 19% for predicting no change", "least_change_taken_as_resolved": "7%"}, "dielectric constant κ": {"bar": "missed, with an error in a change of 37% (45% among films), against a bar of 15% and 90% for predicting no change", "least_change_taken_as_resolved": "57%"}, "Tauc gap": {"bar": "missed, with an error in a change of 23%, against a bar of 9% and 39% for predicting no change", "least_change_taken_as_resolved": "26%"}, "mean bond length": {"bar": "missed, with an error in a change of 2.7% among films, against a bar of 2% and 22% for predicting no change", "least_change_taken_as_resolved": "4%"}, "mean coordination number": {"bar": "missed, with an error in a change of 13% (15% among films), against a bar of 10% and 69% for predicting no change", "least_change_taken_as_resolved": "17%"}}}, "atoms_in_the_cell": {"Ge": 2, "O": 66, "Si": 7, "Ti": 18, "Zr": 6}, "density_g_per_cm3": 3.906, "youngs_modulus_gpa": 100.952, "mean_coordination": 5.424, "mean_bond_length_angstrom": 1.931, "formation_energy_ev_per_atom": -3.186, "static_dielectric_constant": 20.226, "refractive_index": 2.123, "tauc_gap_ev": 4.205, "bulk_modulus_gpa": 77.834, "shear_modulus_gpa": 39.317, "electronic_dielectric_constant": 4.303, "hse06_gap_between_levels_at_gamma_ev": 4.196, "failures": [], "structure_from_the_learned_potential": {"cubic_cell_side_angstrom": 10.7, "positions_angstrom": {"Ge": [[4.983, 8.586, 4.239], [8.233, 0.926, 9.104]], "O": [[0.659, 10.236, 6.614], [9.019, 0.462, 6.17], [0.258, 7.572, 5.05], [5.117, 10.215, 3.664], [3.238, 6.886, 8.936], [9.706, 4.647, 8.986], [5.286, 8.3, 6.012], [1.131, 6.676, 1.605], [1.137, 0.076, 10.39], [8.122, 8.053, 5.332], [3.557, 6.144, 5.774], [5.262, 4.385, 9.361], [8.135, 3.305, 1.597], [10.01, 5.179, 1.059], [1.467, 0.229, 2.29], [5.962, 7.692, 10.001], [7.696, 6.68, 8.104], [0.351, 3.812, 2.969], [2.308, 4.923, 10.549], [7.739, 3.284, 4.269], [7.533, 0.623, 4.1], [2.632, 2.097, 9.753], [2.35, 3.057, 1.539], [0.565, 6.869, 9.706], [3.019, 10.627, 5.374], [9.661, 8.458, 7.654], [6.467, 3.595, 6.995], [4.898, 4.107, 1.376], [0.829, 2.592, 7.897], [8.244, 10.486, 1.751], [7.748, 2.526, 9.817], [3.435, 8.023, 3.727], [7.715, 10.17, 9.813], [2.635, 5.392, 2.82], [9.397, 5.647, 4.11], [4.062, 10.205, 9.655], [5.623, 9.447, 1.102], [2.899, 2.585, 4.246], [9.687, 1.766, 3.086], [3.787, 3.755, 6.381], [4.892, 1.974, 10.251], [5.044, 4.405, 4.222], [9.798, 9.969, 3.833], [2.657, 8.941, 1.025], [8.632, 7.587, 2.069], [5.435, 6.199, 7.493], [10.525, 2.752, 0.055], [7.118, 1.279, 7.803], [7.299, 5.257, 2.731], [2.64, 8.583, 7.01], [0.784, 1.721, 5.231], [4.195, 7.024, 1.066], [1.534, 5.157, 8.012], [2.71, 0.554, 7.755], [9.401, 2.987, 6.559], [6.823, 5.879, 5.366], [9.914, 0.919, 8.687], [5.583, 1.499, 5.313], [0.046, 8.946, 1.157], [4.677, 1.753, 7.929], [7.551, 5.229, 10.384], [9.84, 5.915, 6.779], [5.709, 1.968, 2.707], [8.913, 7.663, 10.234], [0.921, 4.899, 5.379], [6.25, 7.742, 3.393]], "Si": [[8.865, 0.347, 3.108], [2.259, 10.084, 6.687], [3.78, 1.032, 9.152], [5.931, 0.864, 3.822], [1.335, 9.922, 1.033], [1.918, 6.002, 9.324], [10.481, 6.059, 5.272]], "Ti": [[6.935, 7.24, 6.465], [10.553, 1.422, 6.708], [10.658, 4.282, 7.549], [6.341, 6.037, 9.344], [7.779, 6.769, 3.547], [2.897, 7.255, 2.157], [3.613, 3.413, 0.268], [9.581, 7.02, 8.552], [8.994, 3.828, 3.094], [6.0, 2.786, 8.902], [8.896, 3.987, 10.699], [3.806, 7.22, 7.13], [6.004, 3.815, 2.753], [0.711, 1.704, 9.67], [4.444, 8.723, 0.06], [5.375, 4.738, 6.126], [10.147, 7.257, 0.901], [1.201, 4.742, 1.58]], "Zr": [[7.538, 8.974, 0.648], [9.863, 9.164, 5.643], [2.777, 4.572, 4.638], [1.161, 1.896, 3.252], [7.697, 2.03, 5.958], [3.687, 1.72, 6.052]]}}, "structure_relaxed_by_dft": {"cubic_cell_side_angstrom": 10.607, "positions_angstrom": {"Ge": [[4.871, 8.671, 4.239], [8.202, 0.852, 8.974]], "O": [[0.723, 10.09, 6.477], [9.086, 0.555, 6.028], [0.34, 7.517, 5.009], [5.035, 10.236, 3.494], [3.249, 7.01, 9.296], [9.75, 4.664, 8.906], [5.37, 8.461, 5.929], [1.092, 6.612, 1.612], [1.13, 0.062, 10.293], [8.067, 7.959, 5.246], [3.552, 6.045, 5.602], [4.984, 4.258, 9.28], [8.068, 3.264, 1.585], [9.876, 5.084, 1.126], [1.483, 0.154, 2.293], [5.924, 7.544, 9.982], [7.492, 6.635, 8.013], [0.435, 3.81, 3.077], [2.19, 4.836, 10.45], [7.738, 3.324, 4.246], [7.49, 0.65, 4.071], [2.641, 2.06, 9.66], [2.285, 3.006, 1.503], [0.471, 6.856, 9.686], [3.208, 10.306, 5.434], [9.463, 8.443, 7.604], [6.405, 3.613, 6.984], [4.829, 4.124, 1.326], [0.931, 2.704, 7.858], [8.154, 10.485, 1.688], [7.713, 2.442, 9.683], [3.324, 8.044, 3.772], [7.704, 9.983, 9.642], [2.628, 5.346, 2.795], [9.316, 5.632, 4.076], [4.003, 10.036, 9.517], [5.509, 9.381, 1.012], [3.065, 2.503, 4.049], [9.691, 1.765, 3.098], [3.705, 3.681, 6.313], [4.892, 1.881, 10.15], [4.996, 4.355, 4.164], [9.709, 9.848, 3.749], [2.585, 8.79, 0.987], [8.509, 7.573, 2.085], [5.159, 6.162, 7.46], [10.401, 2.687, 0.076], [7.085, 1.213, 7.666], [7.239, 5.254, 2.681], [2.579, 8.334, 7.104], [1.166, 1.752, 5.297], [4.233, 6.964, 1.244], [1.828, 5.547, 7.881], [2.597, 0.499, 7.723], [9.44, 3.023, 6.504], [6.645, 5.918, 5.312], [9.9, 0.937, 8.541], [5.543, 1.565, 5.228], [10.568, 8.878, 1.129], [4.63, 1.681, 7.808], [7.398, 5.014, 10.134], [9.743, 5.933, 6.75], [5.76, 2.019, 2.593], [8.725, 7.507, 10.185], [0.899, 4.849, 5.467], [6.13, 7.774, 3.348]], "Si": [[8.813, 0.375, 3.054], [2.307, 9.845, 6.691], [3.749, 0.957, 9.042], [5.892, 0.936, 3.739], [1.29, 9.788, 1.017], [1.899, 6.105, 9.445], [10.386, 6.033, 5.239]], "Ti": [[6.767, 7.32, 6.401], [0.008, 1.423, 6.641], [0.005, 4.272, 7.415], [6.143, 5.943, 9.225], [7.626, 6.799, 3.547], [2.862, 7.218, 2.225], [3.66, 3.37, 0.192], [9.373, 6.98, 8.49], [8.975, 3.858, 3.057], [5.94, 2.737, 8.774], [8.795, 3.898, 10.596], [3.287, 6.704, 7.266], [5.979, 3.851, 2.692], [0.741, 1.697, 9.596], [4.333, 8.541, 0.01], [5.28, 4.737, 6.034], [10.01, 7.169, 0.925], [1.193, 4.689, 1.598]], "Zr": [[7.414, 8.909, 0.67], [9.785, 9.08, 5.563], [2.727, 4.463, 4.564], [1.277, 1.875, 3.156], [7.658, 2.046, 5.875], [3.574, 1.653, 5.937]]}}, "run_times": ["melt and quench on the learned potential PET-MAD-S 1.6 (with VASP's single points, to correct its pressure), 6 runs (99 to 102 atoms): 6,734 to 10,673 s each on 4 vCPUs (AMD EPYC).", "r²SCAN+rVV10 relaxation in VASP, 6 runs (99 to 102 atoms): 1,105 to 4,329 s each on 16 vCPUs (AMD EPYC, Intel Xeon).", "r²SCAN response to a field in VASP, 4 runs (99 to 102 atoms): 1,321 to 2,678 s each on 16 vCPUs (AMD EPYC).", "r²SCAN+rVV10 force constants in VASP, 4 runs (99 to 102 atoms): 1,000 to 1,844 s each on 16 vCPUs (AMD EPYC, Intel Xeon).", "r²SCAN+rVV10 elastic constants in VASP, 6 runs (99 to 102 atoms): 1,814 to 4,927 s each on 16 vCPUs (AMD EPYC, Intel Xeon).", "HSE06 levels in VASP, 4 runs (99 to 102 atoms): 163 to 270 s each on 16 vCPUs (AMD EPYC, Intel Xeon).", "r²SCAN optical spectrum in VASP, 4 runs (99 to 102 atoms): 559 to 922 s each on 16 vCPUs (AMD EPYC)."]}